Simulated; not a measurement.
{"formula": "Mg2SnS4", "space_group": "Pnma", "property": "point defect", "of": {"defect": "Li on Mg's site", "site": ["Mg", "4c", 0.2306, 0.25, 0.4987]}, "method": {"name": "r²SCAN supercell at one k-point, searched from several starting structures in PBEsol, corrected for its size, and set against HSE06's band edges", "program": "VASP 6.6.1, with our DFT code for the band edges and the permittivity, and pydefect 0.10.1 for the correction", "known_error": "Twenty-four acceptors' levels were 0.26 eV from measured ones on average, and mostly too deep; formation energies were 0.5 eV off for Schottky and Frenkel pairs, nearly all in halides, and a like calculation of neutral oxygen vacancies was 0.8 eV off."}, "notes": ["This Li has no valence electron left to give once the defect's charge is −1, so at +1 the further holes are on the host's atoms. Only the nearest neighbours are listed, so longer bonds may be left out. HSE06 often makes so wide a gap too narrow, by a few tenths of an eV or, in the widest, by over 2 eV, so levels may lie further from one edge or both than is given, and one just inside the true gap may be missed. The edges' error also passes into the formation energies of charged states, and of those with a shallow or localised carrier.", "The remaining notes are on the crystal's structure and ground state.", "The gap in r²SCAN is typically 20 to 30% too narrow, by our tests."], "caution": "Some of these results are doubtful; see the notes after them.", "structure": {"cell": {"a": 13.011, "b": 7.541, "c": 6.242}, "sites": [["Mg", "4a", 0, 0, 0], ["Mg", "4c", 0.2306, 0.25, 0.4987], ["Sn", "4c", 0.41, 0.25, 0.9247], ["S", "4c", 0.0752, 0.25, 0.7511], ["S", "4c", 0.4078, 0.25, 0.3036], ["S", "8d", 0.1683, 0.5041, 0.2428]], "relaxed_in": "r²SCAN", "starting_structure": "a calculated one from the Materials Project"}, "values": {"host_band_gap_eV": 3.24, "stable_charges": [1, -1], "further_charges_may_be_stable": true, "transition_levels": [{"charges": "+1/-1", "above_valence_band_eV": 0.79, "below_conduction_band_eV": 2.45}], "formation_energy_with_fermi_level_at_valence_band_top_eV": {"+1": 0.5, "-1": 2.08}, "formation_energy_with_fermi_level_in_mid_gap_eV": 0.46, "growth_for_these_energies": {"favours_the_defect": "most", "chemical_potentials_from_elements_at_0_K_eV": {"Li": -2.57, "Mg": -3.35}, "in_equilibrium_with": ["the phases into which the crystal would decompose, in its place", "elemental S", "solid MgS from the Materials Project", "solid SnS₂ from the Materials Project", "solid Li₂MgSn₃S₈ from our own calculations"]}}, "ground_state": {"method": "r²SCAN", "program": "our DFT code", "energy_above_hull_meV_per_atom": 10, "magnetic_order": "none"}, "notes_on_the_results": {"notes": ["Charges from +3 to −1 were calculated, in a supercell of 56 atoms whose images lie 9.8 Å apart. There, at one mean-value k-point, away from Γ, VASP relaxed 17 defect structures with PBEsol, and then, with r²SCAN, the best at each charge that the defect held. A relaxation stops, often at its first step in the second functional, once it is predicted to gain under 4 meV more in the first or 8 meV in the second, and that gain is counted. One that runs out of steps may have up to 50 meV left. The size correction (after Kumagai and Oba) uses a static permittivity of 9.5 to 10.8 by axis. Of two sites it is on the one that is lowest at a charge of −1, by 0.10 eV in PBEsol. Its other charges were started only there, and on another site its levels may differ.", "Aligned by the mean electrostatic potential, HSE06's valence-band top lies 0.42 eV below r²SCAN's, and its conduction-band bottom 0.14 eV above r²SCAN's, whose gap is 2.69 eV with the supercell's settings. These values leave out spin–orbit coupling, which hardly changes the ground state's gap. Unless it is said below, a deep level stays put while those edges move, so its depth changes by that edge's shift.", "The level (+1/−1) takes more than one electron at once, but there the charge 0 lies 0.10 eV higher with its hole self-trapped (and its self-interaction taken out), so near that a negative U isn't shown.", "At a charge of −1, it has 6 S at 2.56 to 2.91 Å, where Mg had 6 S at 2.56 to 2.74 Å. At a charge of +1, it has 5 S at 2.38 to 2.61 Å, where Mg had 6 S at 2.56 to 2.74 Å (of which 1 S is now 3.12 Å away), and lies 0.6 Å off the site, and 2 S atoms have moved 0.9 to 1.0 Å off their sites, and two S have formed a bond of 2.07 Å.", "These energies put the crystal 10 meV per atom above its competing phases of other formulas, which is within the functional's error, so it is taken as level with them, which narrows the chemical potentials' range or fixes them.", "The following capture's numbers are only for information, and aren't settled, since one of its two states is never stable. At a charge of 0 the defect can capture an electron from the conduction-band bottom, which frees 2.55 eV. The atoms then move, by 3.0 amu^½ Å in mass-weighted distance, and give 0.56 eV to phonons, so the emission peaks at 1.99 eV. Of that relaxation, 0.15 eV is the correction for the cell's size, mostly for the ions' polarisation beyond it. The motion and its forces are only those within the cell. By the forces that set off that motion, the phonons' mean energy is 31 meV, and so the Huang–Rhys factor is 18. That makes the band 0.31 eV wide at half its height in the cold, and 0.42 eV at 300 K. The two states' parabolas cross 1.8 eV up, which is the classical barrier to capture without light. Any error in HSE06's gap passes into these energies. This capture is at the level (0/−1), 0.69 eV above the valence-band top and 2.55 eV below the conduction-band bottom. That isn't among the levels above, since the state at a charge of 0 misses being stable by 0.10 eV where it comes nearest. In that state the hole traps itself. 69% of its orbital is on one S, with 7% on another S nearby. The first S's bond to Sn, of 2.39 Å, lengthens by 0.09 Å, its 2 bonds to Mg, of 2.58 to 2.62 Å, lengthen by 0.08 Å, and its bond to Li, of 2.83 Å, lengthens by 0.58 Å. The S moves 0.35 Å relative to those neighbours.", "These further numbers aren't settled. A state at a charge of +2 isn't counted, since this method can't put a further, loosely held hole on the same footing as the trapped first one. If it is counted, then by r²SCAN's own states, at +2, +1 and −1, without the trapped one, (+2/+1) lies 0.11 eV above the valence-band top.", "With the Fermi level at the valence-band top, the formation energy is 1.38 eV at a charge of 0. By these runs that charge is never stable.", "With the Fermi level less than 1.17 eV below the conduction-band bottom its energy is below zero, so it would form until it had pushed the Fermi level back."]}, "run_times": {"this_property": ["Our DFT code, r²SCAN single point (28 atoms, 18 k-points): 11 s on 4 vCPUs (AMD EPYC).", "Our DFT code, HSE06 single point (28 atoms, 18 k-points): 98 s on 32 vCPUs (Intel Xeon).", "Our DFT code, r²SCAN single point with band energies (28 atoms, 32 k-points, bands at 4 k-points): 16 s on 4 vCPUs (AMD EPYC).", "Our DFT code, r²SCAN DFPT Γ-point phonons, permittivity and Born charges with their ground state (28 atoms, 24 k-points, further k-points of its own for the field's response): 2.8 min on 16 vCPUs (AMD EPYC).", "pydefect, finite-size charge corrections, 25 runs: 2 to 3 s each on 4 vCPUs, summing to 54 s.", "Its runs, timed or not, include those on the perfect crystal, and any on an element, but not those behind its hull of competing phases."]}}